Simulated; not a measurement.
{"material": "amorphous SiO₂/largely crystalline HfO₂ with an oxide layer of Nb, at 10.9×10¹⁴ cations/cm²", "family": "thinner and thicker dipole layers between amorphous silica and largely crystalline hafnia", "design": {"dopant": "Nb", "codopant": null, "share": 50, "cations": 12}, "added_cations_1e14_per_cm2": {"Nb": 10.88}, "method": "Learned potentials made this structure. NEP89 quenched the two films, and PET-MAD relaxed them, and then, with every mass set to 25 u, melted the middle of the stack at 5000 K, held it at 3200 K for 4.5 ps, cooled it to 1400 K in 9 ps and then to 100 K, and relaxed it. r²SCAN at 500 eV (PAW, Γ point, dipole correction) then relaxed it for up to 12 steps, towards 0.12 eV/Å. Atoms tagged 0 stayed where the potentials put them, and those tagged 2 moved as one body. The undoped stacks' and crystalline oxides' values were calculated beforehand in the DFT code, with the same PAW files. A threshold shift is the vacuum step of a blank, which is the same stack with a layer of HfO₂, less this stack's. The blank's layer has as many cations as this one. What HSE06 adds to the blank is taken from a blank with eight. No cell was tested for whether bonds still join the silica to the hafnia.", "check_against_measurements": "At this dose the method failed its check. With La, Al and Y, mean shifts from the blank were 0.37 V off, where predicting no shift gives 0.29, though the three came out in the measured order. From the stack with no layer, which wasn't the check's zero, they were 0.20 V off. The measured values were interpolated or scaled from other doses, and the other elements and quantities are unchecked at this one. No measured shift was compared for Nb.", "limits": "There is no silicon channel, gate metal or fixed charge, and the layer was put at the interface by hand. The potentials have no explicit long-range electrostatics. PET-MAD's energies favour large dipoles more than r²SCAN's do, so it probably exaggerates differences between layers. The slab's free faces can set its gap. The melt's height is fixed by an assumed volume for each oxide, which the added thickness mostly repeats.", "note": "This is one small glass. Its step scatters from glass to glass by 0.6 to 1.2 V, depending on the layer, so only the mean of many is a prediction. A state's shares are as the DFT code divides it among the atoms, and another division would give other shares.", "zero_of_the_shifts": "The blank only adds HfO₂ to HfO₂, which should shift nothing, yet its vacuum step lies 0.41 ± 0.05 V from that of the stack with no layer, for an unknown cause. So the zero of these shifts is unsure by about that much, and those from the blank were mostly more negative than the measured ones.", "threshold_shift_of_all_cells_V": {"mean": -0.447, "standard_error": 0.063, "cells": 127, "mean_from_the_stack_with_no_layer": -0.03}, "r2SCAN": {"vacuum_step_hafnia_less_silica_eV": -1.302, "slab_gap_eV": 2.794, "highest_filled_state_shares": {"O": 0.95, "Si": 0.0, "Hf": 0.05, "Nb": 0.0}, "lowest_empty_state_shares": {"O": 0.31, "Si": 0.0, "Hf": 0.03, "Nb": 0.66}, "threshold_shift_V": -0.493, "largest_force_left_eV_per_angstrom": 0.102, "dopants": {"Nb": {"effective_coordination_number": 4.97, "oxygen_bond_angstrom": 1.945, "share_of_its_oxygens_on_Si": 0.18, "share_of_its_oxygens_on_Hf": 0.67}}, "Si_O_Si_bridges": 42, "oxygens_on_one_Si": 12, "O_O_bonds": 0}, "structure_from_the_learned_potentials": {"cell_angstrom": [10.5, 10.5, 32.0], "elements": "O O O O O O O O O O Si O O Si O Si O Si Si Si O O Si O Si Si O O O O O O O O O Si Si Si Si O O O O Si Si Si Si O O O O O O Si O Si Si Si O Si Si O O O Si O O O O O O O O O Hf O O Hf O O O O Hf Hf O Hf Hf O O O O O O O Hf Hf Hf O O O Hf O O O O Hf O O O O O Hf Hf O O O O Hf O O O Hf Hf O O Hf Hf O O O Hf O Hf O O Hf Hf O Hf O Hf O O O O O O O O Nb Nb O Nb O O Nb O O Nb Nb Nb O O O Nb O O O O O O O O O O Nb O O O Nb O O Nb O Nb O", "tags": "111111010110011001101100110001111110100000001100101011010100010101000000212212122222111121121111122112211112221212222211212122112222211111212211111111111111111111111111111111111111111111", "positions_angstrom": [[3.667, 6.899, 13.437], [3.845, 2.264, 20.424], [10.179, 9.476, 13.465], [1.3, 0.457, 10.225], [10.191, 5.391, 11.191], [10.44, 2.634, 14.133], [4.453, 9.65, 7.035], [7.806, 8.881, 12.484], [8.537, 1.467, 6.587], [8.332, 7.11, 10.673], [2.636, 8.124, 12.989], [7.376, 3.233, 5.274], [0.946, 4.693, 7.276], [3.744, 2.4, 12.528], [5.605, 0.124, 10.915], [6.876, 3.673, 9.197], [5.668, 2.308, 6.799], [4.822, 10.138, 12.308], [1.635, 2.021, 10.499], [7.638, 4.477, 6.315], [7.665, 4.591, 10.285], [6.965, 2.11, 9.694], [7.037, 1.801, 6.059], [3.736, 7.984, 9.094], [1.062, 3.212, 13.125], [10.376, 10.293, 9.806], [4.227, 7.091, 6.688], [0.634, 2.072, 6.867], [2.06, 8.692, 7.169], [9.404, 10.273, 11.086], [6.593, 6.419, 12.544], [4.396, 6.057, 10.953], [2.515, 2.655, 13.567], [0.668, 2.63, 11.66], [9.583, 6.446, 13.451], [10.15, 5.696, 7.299], [7.176, 7.666, 11.637], [1.544, 3.213, 7.605], [5.978, 0.838, 9.446], [6.539, 0.26, 5.682], [0.088, 8.867, 9.001], [5.784, 6.479, 8.664], [7.687, 3.846, 7.813], [4.573, 2.698, 7.925], [5.926, 8.78, 15.052], [4.902, 7.137, 9.871], [0.469, 8.68, 7.419], [9.09, 5.178, 6.174], [5.925, 8.106, 10.704], [5.279, 3.87, 8.839], [3.474, 9.191, 12.043], [10.352, 9.984, 6.643], [3.137, 2.11, 11.062], [8.927, 10.041, 12.614], [9.738, 0.863, 8.774], [0.343, 6.054, 12.521], [5.798, 6.813, 7.057], [8.907, 5.67, 10.251], [4.536, 1.378, 8.881], [9.944, 0.983, 7.173], [3.575, 8.362, 7.505], [7.521, 5.408, 16.832], [6.461, 5.6, 6.228], [1.178, 4.822, 13.184], [6.073, 9.755, 6.898], [5.535, 9.305, 13.532], [9.519, 5.755, 8.792], [6.605, 8.215, 6.746], [3.15, 3.108, 7.264], [6.627, 10.364, 8.314], [1.504, 2.949, 9.192], [10.481, 7.232, 6.902], [4.62, 1.315, 24.909], [9.899, 5.191, 23.1], [1.118, 8.036, 26.299], [1.115, 9.29, 24.715], [6.38, 7.963, 22.925], [6.366, 5.451, 25.198], [6.596, 5.252, 23.073], [1.12, 6.564, 24.911], [6.366, 4.076, 26.668], [8.114, 9.292, 24.716], [9.867, 5.453, 25.198], [4.619, 2.784, 26.3], [2.855, 10.368, 23.126], [1.095, 3.85, 22.644], [8.599, 6.398, 15.125], [3.64, 4.972, 19.9], [8.117, 6.567, 24.908], [2.731, 2.491, 22.997], [6.631, 2.784, 22.1], [1.12, 4.038, 24.719], [6.606, 10.485, 22.698], [2.953, 8.598, 18.579], [6.337, 3.987, 16.007], [1.146, 9.035, 22.588], [6.344, 0.657, 17.538], [2.869, 1.636, 26.726], [2.867, 4.077, 26.677], [6.444, 5.678, 19.522], [1.054, 7.725, 18.565], [9.862, 1.638, 26.726], [2.869, 6.888, 26.726], [8.287, 5.076, 21.143], [7.904, 7.704, 20.962], [2.788, 6.299, 21.345], [2.122, 3.273, 18.084], [6.367, 9.328, 26.674], [8.118, 1.32, 24.9], [4.617, 6.566, 24.907], [6.674, 10.077, 19.477], [9.865, 0.202, 25.199], [6.418, 6.458, 21.498], [6.366, 6.885, 26.725], [9.867, 6.888, 26.724], [4.623, 9.291, 24.713], [4.614, 4.039, 24.717], [2.867, 0.202, 25.198], [9.936, 7.892, 22.742], [9.644, 0.248, 15.652], [1.116, 1.314, 24.915], [4.604, 8.979, 22.593], [4.619, 8.036, 26.298], [9.847, 0.037, 23.009], [2.868, 9.329, 26.667], [8.117, 2.786, 26.295], [9.932, 6.423, 21.366], [9.617, 2.72, 22.607], [8.117, 4.044, 24.713], [6.372, 1.635, 26.723], [8.116, 8.036, 26.299], [9.866, 4.079, 26.67], [6.37, 0.199, 25.198], [2.677, 5.221, 22.98], [9.591, 7.974, 15.743], [6.123, 1.218, 20.775], [8.119, 9.113, 22.589], [9.158, 9.763, 20.802], [1.117, 2.787, 26.303], [1.494, 8.12, 16.59], [2.868, 5.449, 25.203], [9.862, 9.329, 26.671], [4.456, 0.024, 21.263], [9.987, 2.5, 16.75], [7.07, 2.076, 16.208], [1.272, 10.464, 21.18], [1.382, 7.306, 12.287], [5.825, 2.083, 18.967], [6.928, 7.5, 14.995], [0.35, 9.238, 15.252], [7.999, 3.859, 22.625], [1.095, 2.375, 21.198], [3.18, 9.327, 16.897], [10.186, 5.23, 16.1], [4.631, 3.747, 12.396], [10.344, 0.774, 17.557], [1.475, 0.078, 16.631], [0.986, 5.149, 21.069], [0.333, 4.35, 17.542], [8.399, 9.162, 19.13], [9.939, 1.185, 21.245], [2.075, 8.961, 14.273], [10.234, 9.281, 18.302], [8.412, 0.289, 17.965], [4.9, 5.6, 12.835], [6.553, 9.929, 15.975], [7.6, 7.767, 18.109], [4.504, 1.075, 13.031], [4.626, 7.285, 21.196], [1.242, 7.642, 20.754], [0.027, 1.316, 19.275], [8.383, 0.911, 13.407], [4.841, 3.904, 17.324], [5.418, 4.918, 14.562], [2.819, 7.907, 22.746], [2.747, 1.266, 21.67], [4.479, 8.434, 15.85], [4.3, 0.26, 17.33], [9.348, 4.466, 18.643], [7.984, 5.95, 18.629], [8.254, 1.584, 20.673], [8.077, 3.805, 14.713], [8.83, 2.077, 14.894], [9.633, 6.972, 19.326], [3.806, 3.468, 18.864], [1.317, 5.8, 18.203]]}, "structure_after_r2SCAN": {"cell_angstrom": [10.5, 10.5, 32.0], "elements": "O O O O O O O O O O Si O O Si O Si O Si Si Si O O Si O Si Si O O O O O O O O O Si Si Si Si O O O O Si Si Si Si O O O O O O Si O Si Si Si O Si Si O O O Si O O O O O O O O O Hf O O Hf O O O O Hf Hf O Hf Hf O O O O O O O Hf Hf Hf O O O Hf O O O O Hf O O O O O Hf Hf O O O O Hf O O O Hf Hf O O Hf Hf O O O Hf O Hf O O Hf Hf O Hf O Hf O O O O O O O O Nb Nb O Nb O O Nb O O Nb Nb Nb O O O Nb O O O O O O O O O O Nb O O O Nb O O Nb O Nb O", "tags": "111111010110011001101100110001111110100000001100101011010100010101000000212212122222111121121111122112211112221212222211212122112222211111212211111111111111111111111111111111111111111111", "positions_angstrom": [[3.677, 6.947, 13.396], [3.902, 2.444, 20.281], [10.179, 9.496, 13.406], [1.311, 0.455, 10.224], [10.198, 5.4, 11.164], [10.46, 2.705, 14.089], [4.453, 9.65, 7.035], [7.796, 8.916, 12.457], [8.537, 1.467, 6.587], [8.336, 7.126, 10.652], [2.65, 8.164, 12.931], [7.376, 3.233, 5.274], [0.946, 4.693, 7.276], [3.768, 2.429, 12.504], [5.63, 0.132, 10.91], [6.876, 3.673, 9.197], [5.668, 2.308, 6.799], [4.828, 10.164, 12.287], [1.648, 2.019, 10.49], [7.638, 4.477, 6.315], [7.661, 4.599, 10.285], [6.965, 2.112, 9.689], [7.037, 1.801, 6.059], [3.736, 7.984, 9.094], [1.094, 3.258, 13.089], [10.387, 10.297, 9.794], [4.227, 7.091, 6.688], [0.634, 2.072, 6.867], [2.06, 8.692, 7.169], [9.4, 10.286, 11.053], [6.596, 6.449, 12.514], [4.39, 6.07, 10.926], [2.544, 2.703, 13.548], [0.691, 2.643, 11.646], [9.622, 6.505, 13.382], [10.15, 5.696, 7.299], [7.18, 7.695, 11.607], [1.544, 3.213, 7.605], [5.978, 0.838, 9.446], [6.539, 0.26, 5.682], [0.088, 8.867, 9.001], [5.784, 6.479, 8.664], [7.687, 3.846, 7.813], [4.573, 2.698, 7.925], [5.948, 8.799, 15.009], [4.906, 7.15, 9.855], [0.469, 8.68, 7.419], [9.09, 5.178, 6.174], [5.926, 8.125, 10.676], [5.279, 3.87, 8.839], [3.486, 9.23, 11.991], [10.352, 9.984, 6.643], [3.15, 2.113, 11.05], [8.922, 10.075, 12.576], [9.738, 0.863, 8.774], [0.376, 6.094, 12.461], [5.798, 6.813, 7.057], [8.901, 5.678, 10.244], [4.536, 1.378, 8.881], [9.944, 0.983, 7.173], [3.575, 8.362, 7.505], [7.559, 5.481, 16.77], [6.461, 5.6, 6.228], [1.223, 4.869, 13.124], [6.073, 9.755, 6.898], [5.534, 9.321, 13.5], [9.519, 5.755, 8.792], [6.605, 8.215, 6.746], [3.15, 3.108, 7.264], [6.627, 10.364, 8.314], [1.504, 2.949, 9.192], [10.481, 7.232, 6.902], [4.662, 1.492, 24.734], [9.919, 5.356, 22.926], [1.16, 8.214, 26.124], [1.157, 9.468, 24.54], [6.404, 8.145, 22.769], [6.408, 5.629, 25.023], [6.649, 5.429, 22.902], [1.162, 6.742, 24.736], [6.408, 4.254, 26.493], [8.156, 9.47, 24.541], [9.909, 5.631, 25.023], [4.661, 2.962, 26.125], [2.887, 10.538, 22.953], [1.131, 4.011, 22.473], [8.624, 6.431, 15.04], [3.616, 5.149, 19.733], [8.159, 6.745, 24.733], [2.761, 2.66, 22.822], [6.687, 2.969, 21.909], [1.162, 4.216, 24.544], [6.666, 10.677, 22.526], [2.938, 8.718, 18.495], [6.369, 4.076, 15.935], [1.166, 9.207, 22.418], [6.357, 0.739, 17.406], [2.911, 1.814, 26.551], [2.909, 4.255, 26.502], [6.417, 5.79, 19.409], [1.048, 7.837, 18.424], [9.905, 1.816, 26.551], [2.911, 7.066, 26.551], [8.328, 5.256, 20.94], [7.924, 7.872, 20.803], [2.804, 6.476, 21.192], [2.145, 3.385, 17.926], [6.409, 9.506, 26.499], [8.16, 1.497, 24.725], [4.66, 6.744, 24.732], [6.691, 10.202, 19.346], [9.907, 0.38, 25.024], [6.429, 6.642, 21.349], [6.408, 7.063, 26.55], [9.909, 7.065, 26.549], [4.665, 9.469, 24.538], [4.656, 4.217, 24.542], [2.909, 0.38, 25.023], [9.949, 8.07, 22.602], [9.669, 0.33, 15.54], [1.158, 1.492, 24.74], [4.617, 9.14, 22.431], [4.661, 8.214, 26.123], [9.899, 0.219, 22.835], [2.91, 9.507, 26.492], [8.159, 2.964, 26.12], [9.968, 6.6, 21.229], [9.644, 2.889, 22.437], [8.159, 4.222, 24.538], [6.414, 1.813, 26.548], [8.158, 8.214, 26.124], [9.908, 4.257, 26.495], [6.412, 0.377, 25.023], [2.721, 5.388, 22.807], [9.617, 8.007, 15.668], [6.155, 1.385, 20.615], [8.146, 9.284, 22.426], [9.212, 9.902, 20.639], [1.159, 2.965, 26.128], [1.538, 8.184, 16.481], [2.91, 5.627, 25.028], [9.904, 9.507, 26.496], [4.494, 0.194, 21.112], [9.945, 2.593, 16.65], [7.07, 2.15, 16.064], [1.326, 10.626, 21.008], [1.406, 7.348, 12.216], [5.865, 2.2, 18.798], [6.945, 7.524, 14.94], [0.36, 9.293, 15.182], [8.049, 4.043, 22.449], [1.121, 2.55, 21.016], [3.212, 9.407, 16.805], [10.22, 5.291, 15.99], [4.66, 3.766, 12.36], [10.368, 0.879, 17.421], [1.495, 0.157, 16.518], [1.011, 5.318, 20.92], [0.369, 4.438, 17.441], [8.405, 9.275, 18.992], [9.975, 1.349, 21.083], [2.086, 9.026, 14.194], [10.219, 9.38, 18.111], [8.425, 0.421, 17.84], [4.897, 5.634, 12.788], [6.599, 9.964, 15.896], [7.619, 7.854, 18.009], [4.522, 1.101, 13.012], [4.644, 7.46, 21.044], [1.237, 7.811, 20.626], [0.073, 1.414, 19.132], [8.393, 0.967, 13.325], [4.871, 4.089, 17.233], [5.432, 4.97, 14.508], [2.838, 8.078, 22.594], [2.783, 1.43, 21.502], [4.513, 8.459, 15.813], [4.312, 0.366, 17.172], [9.381, 4.568, 18.538], [7.998, 6.031, 18.571], [8.302, 1.731, 20.489], [8.116, 3.916, 14.619], [8.824, 2.161, 14.802], [9.654, 7.086, 19.192], [3.815, 3.638, 18.725], [1.311, 5.911, 18.098]]}, "run_times": ["melt and quench of 2 cells with the learned potential PET-MAD, 64 runs (186 atoms): 3,165 to 6,610 s each on 4 vCPUs (AMD EPYC, Intel Xeon).", "r²SCAN relaxation, 128 runs (186 atoms): 113 to 1,153 s each on 16 vCPUs (AMD EPYC, Intel Xeon).", "HSE06 single point, 4 runs (186 atoms): 591 to 1,228 s each on 16 vCPUs (AMD EPYC, Intel Xeon)."]}